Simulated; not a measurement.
{"kind": "a ferroelectric domain wall in a random alloy", "material": "Pb₀.₅₀₀Sr₀.₅₀₀TiO₃", "phase": "the tetragonal perovskite (P4mm), whose non-polar parent is cubic", "condition": "on its own relaxed lattice", "wall": "180° wall on (100)", "method": "Plane-wave PAW DFT at 0 K, with no applied field and no zero-point energy, in the DFT code, whose builds are named with the runs below. The main method is r²SCAN+rVV10, on whose forces the structures were relaxed. The periodic cell has 180 sites and two walls, and is 35 Å long. It holds one random arrangement (number 1), with the guests spread evenly over the planes, and its lattice is the single domain's, relaxed in the host's shape. The wall's energy is the mean of four walls, from two cells in which the domains have changed places, so that the alloy's local preference for either domain cancels. One wall was then put at four places, 3.9 Å apart, which climbing elastic bands join, with the wall held flat, so that all the rows of atoms in one plane reverse together. A wall that moves row by row meets lower barriers. The learned potential PET-MAD proposed starts and steps. It relaxed 6 shaken copies of each single domain, 11 of each place of the wall and several starting paths for each band, and DFT tried the lowest. A copy of a single domain in which a row had reversed wasn't counted, though in a rich alloy one can be lower. The values in r²SCAN, PBEsol, LDA and HSE06 are single points on the main method's structures, which tend to agree better than separate relaxations would. In one test such points' barriers in the LDA and HSE06 changed by 15 mJ/m² with the cell's length, or about a fifth of a typical 180° wall's. The DFT code's energies are on a shifted 3×3×1 k-mesh, where the relaxations and the images of the bands had 2×2×1, at a cutoff of 540 eV (510 in HSE06). Its search for lower electronic states was on for each of those points, which were closed shells, without spin.", "numerical_checks": "One arrangement in a small cell is only a sample. Along one series of AlScN the wall's energy strayed from a smooth trend by up to about 20%. Barriers hold only for the cell that is named, since in AlN eight lone defects' effects on one changed by 100% of their mean size, on average, in a cell of twice the area.", "series": ["The 180° wall on (100), in PbTiO₃ alloyed with Sr, in arrangement 1, changing the share of its Pb that is replaced", "The 180° wall on (100), in PbTiO₃ with about 50% of its Pb replaced, in arrangement 1, changing the guests"], "lab_check": "No measured barrier or binding energy was found, nor any directly measured wall energy, so those are unchecked. The check on walls' widths was missed. In the main method PbTiO₃'s 90° wall has a width 2ξ of 3.5 Å, against 10 to 15 Å imaged at room temperature (65 to 77% less), and its energy of 70 mJ/m² is 40% above an estimate from those images (both as quoted in arXiv:cond-mat/0109257). Its 180° wall on SrTiO₃'s lattice goes from −90% to +90% in 1.4 cells, against 2 to 3 (arXiv:2209.01912). BaTiO₃'s 90° wall couldn't be compared, since its unstrained tetragonal phase is unstable at 0 K. PbTiO₃'s c/a is 1.086 in the main method and 1.167 in plain r²SCAN, against 1.064 at room temperature (2 and 10% more; doi:10.1107/S2052520616005114). Fe paired with an oxygen vacancy pins walls more than Nb does, as the hardening of PZT suggests (PMC5458888).", "doubts": ["Some of these results are doubtful; see the notes after them."], "wall_energy_mJ_per_m2": {"r²SCAN+rVV10": 45, "r²SCAN": 48, "PBEsol": 47, "LDA": 59, "HSE06": 58}, "agreement": "The methods agree on the sign of the wall's energy, and span 24% of the largest value.", "frame": "The wall lies in the xy plane, with the domain A above it and B below, and a step moves it upwards, so that B grows. From the non-polar parent, A's cations are shifted against its anions towards +x, and B's towards −x, and at a 90° wall both towards +z as well. A row is a line of atoms along x.", "steps": [{"band": 1, "cations_in_the_rows_that_reverse": {"Ti": 4}, "barrier_upwards_and_downwards_eV": {"r²SCAN+rVV10": [0.022, 0.056], "r²SCAN": [0.024, 0.059], "PBEsol": [0.028, 0.056], "LDA": [0.03, 0.066], "HSE06": [0.032, 0.076]}}, {"band": 2, "cations_in_the_rows_that_reverse": {"Ti": 4}, "barrier_upwards_and_downwards_eV": {"r²SCAN+rVV10": [0.045, 0.034], "r²SCAN": [0.049, 0.035], "PBEsol": [0.044, 0.044], "LDA": [0.057, 0.043], "HSE06": [0.072, 0.034]}}], "in_r²SCAN+rVV10": {"lattice_Å": {"a": 3.9, "c": 3.982}, "shift_between_the_domains_as_a_share_of_the_pure_host's": 0.485, "wall's_area_in_the_cell_Å2": 62.1, "pure_host's_wall_energy_mJ_per_m2": 222, "bonds_and_charges": {"about": "An ion's neighbours are the counter-ions within 1.27 times the mean of its three shortest bonds.", "in_a_single_domain": {"Pb": {"ions_by_number_of_neighbours": {"12": 18}, "shortest_mean_longest_bond_Å": [2.502, 2.801, 3.088], "least_and_most_Bader_charge": [1.42, 1.43]}, "O": {"least_and_most_Bader_charge": [-1.3, -1.26]}, "Sr": {"ions_by_number_of_neighbours": {"12": 18}, "shortest_mean_longest_bond_Å": [2.632, 2.767, 2.969], "least_and_most_Bader_charge": [1.63, 1.64]}, "Ti": {"ions_by_number_of_neighbours": {"6": 36}, "shortest_mean_longest_bond_Å": [1.818, 1.97, 2.169], "least_and_most_Bader_charge": [2.32, 2.33]}}, "within_2.9_Å_of_the_walls": {"Pb": {"ions_by_number_of_neighbours": {"12": 4}, "shortest_mean_longest_bond_Å": [2.571, 2.791, 3.04], "least_and_most_Bader_charge": [1.43, 1.44]}, "O": {"least_and_most_Bader_charge": [-1.3, -1.27]}, "Sr": {"ions_by_number_of_neighbours": {"12": 4}, "shortest_mean_longest_bond_Å": [2.687, 2.763, 2.883], "least_and_most_Bader_charge": [1.63, 1.63]}, "Ti": {"ions_by_number_of_neighbours": {"6": 16}, "shortest_mean_longest_bond_Å": [1.845, 1.967, 2.144], "least_and_most_Bader_charge": [2.32, 2.33]}}}}, "gap_on_the_k-mesh,_which_misses_Γ,_in_a_single_domain_and_with_the_walls_eV": {"r²SCAN+rVV10": [2.42, 2.47], "HSE06": [3.3, 3.34]}, "structure_in_r²SCAN+rVV10": {"about": "The atoms within 2.9 Å of the plane where the domains were joined, in Å.", "cell": [[7.963, 0.0, 0.0], [0.0, 7.799, 0.0], [0.0, 0.004, 35.078]], "atoms": ["Ti 1.857 5.920 -1.940", "O 0.015 5.807 -1.938", "O 2.038 -0.001 -1.888", "Ti 1.881 1.988 -1.950", "O 0.020 1.980 -1.937", "O 1.995 3.896 -2.023", "Ti 5.864 5.883 -1.943", "O 4.000 5.879 -1.947", "O 5.983 -0.002 -1.975", "Ti 5.839 2.020 -1.940", "O 3.995 1.911 -1.948", "O 6.019 3.900 -1.926", "Pb -0.115 0.134 0.003", "O 1.996 5.746 -0.001", "Sr -0.042 3.950 0.015", "O 1.955 2.011 0.005", "Sr 3.964 0.053 0.003", "O 5.922 5.859 -0.002", "Pb 3.955 4.031 0.009", "O 5.971 1.892 -0.008", "Ti 2.036 5.912 1.933", "O -0.061 5.832 1.933", "O 1.982 -0.001 1.895", "Ti 2.057 2.004 1.928", "O -0.066 1.940 1.932", "O 1.924 3.897 2.047", "Ti 6.028 5.916 1.972", "O 3.911 5.841 1.950", "O 5.859 -0.006 1.946", "Ti 6.006 2.018 1.980", "O 3.918 1.951 1.957", "O 5.899 3.894 1.904"]}, "notes_on_the_results": {"doubts": ["From 1 of its four places the wall slid to another, or rows away from it reversed, so no mean barrier is given."]}, "run_times": ["r²SCAN+rVV10 relaxation of the unit cell, with starts or steps proposed by the learned potential PET-MAD, and its Berry phases (5 atoms): 31 s on 8 vCPUs (AMD EPYC).", "r²SCAN+rVV10 relaxations and elastic bands of a clean wall in the DFT code, with starts or steps proposed by the learned potential PET-MAD (45 atoms): 1,004 s on 8 vCPUs (AMD EPYC).", "r²SCAN+rVV10 single points, with a search for lower electronic states (45 atoms): 272 s on 8 vCPUs (AMD EPYC).", "r²SCAN+rVV10 relaxations of the alloy's two single domains, in the DFT code, with starts or steps proposed by the learned potential PET-MAD (180 atoms): 711 s on 16 vCPUs (AMD EPYC).", "r²SCAN+rVV10 relaxations of the alloy with the wall at one place, in the DFT code, with starts or steps proposed by the learned potential PET-MAD, 5 runs (180 atoms): 440 to 1,030 s each on 16 vCPUs (AMD EPYC, AMD EPYC 9755, Intel Xeon).", "r²SCAN+rVV10 elastic bands of one step of the wall, in the DFT code, with starts or steps proposed by the learned potential PET-MAD, 2 runs (180 atoms): 1,946 to 3,430 s each on 16 vCPUs (Intel Xeon).", "r²SCAN+rVV10 elastic band in the DFT code, repeated with more images, with starts or steps proposed by the learned potential PET-MAD (180 atoms): 875 s on 16 vCPUs (AMD EPYC).", "r²SCAN+rVV10 single points, with a search for lower electronic states (180 atoms): 3,384 s on 16 vCPUs (AMD EPYC 9755).", "r²SCAN single points, with a search for lower electronic states (180 atoms): 3,076 s on 16 vCPUs (AMD EPYC 9755).", "PBEsol single points, with a search for lower electronic states (180 atoms): 1,078 s on 16 vCPUs (AMD EPYC 9755).", "LDA single points, with a search for lower electronic states (180 atoms): 980 s on 16 vCPUs (AMD EPYC 9755).", "HSE06 single points, with a search for lower electronic states (180 atoms): 356 s on one H100."]}